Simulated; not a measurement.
{"formula": "CsSrBr3", "space_group": "Pnma", "property": "orbital make-up of the electronic states", "method": {"name": "r²SCAN+rVV10, with Löwdin's projections of the states", "program": "our DFT code", "known_error": "In our tests on 61 crystals, our DFT code and VASP agreed within 0.05 eV on a centre and 1 point on a share nine times in ten, but another choice of orbitals often changes a share by 10 to 60% of itself, and typically moves a centre by 0.1 eV, or by 0.3 for an early metal's d and 0.7 for a metal's p."}, "notes": ["Our DFT code projects the states on free atoms' orbitals, made orthogonal by Löwdin's method, and our own script averages over energy, so counts and shares are approximate.", "A shell's centre is the mean energy of the middle 80% of its filled states, over all its element's atoms, and its marks are the means around their 10% and 90% points. Its count includes its share of the bonds, so a formally empty shell has one too.", "Energies are from the valence-band top, and states are counted down to −17 eV. A shell may have gaps between its marks, so its centre is a mean and needn't be a level. Weight in a distant band can pull a mark far out, and the centre too.", "The shares of the highest filled and the lowest empty state are means over any states that are degenerate with them. Those within 0.3 eV can differ, since a flatter band nearby can outweigh that state.", "The empty d shell of Sr is projected on for the shares, and not for the counts.", "The empty d shell of Cs isn't projected on, so the other atoms' shares take in part of that weight.", "The d shell of Sr is wide enough to take in part of the neighbours' states, so its weight in the filled states can be too high.", "These states are calculated without spin–orbit coupling, which would split Br 4p and Cs 5p.", "The remaining notes are on the crystal's structure and ground state.", "The gap of a halide in r²SCAN+rVV10 is typically 25 to 35% too narrow, by our tests."], "caution": "Some of these results are doubtful; see the notes after them.", "values": {"filled_shells": {"Cs 5p": {"electrons_per_atom": 6.0, "centre_eV": -6.18, "lower_mark_eV": -6.2, "upper_mark_eV": -6.1}, "Br 4p": {"electrons_per_atom": 5.8, "centre_eV": -0.68, "lower_mark_eV": -1.4, "upper_mark_eV": -0.1}}, "shares_within_0.3_eV_of_the_valence_band_top_percent": {"Br 4p": 98, "Sr 4d": 1, "the rest": 1}, "shares_within_0.3_eV_of_the_conduction_band_bottom_percent": {"Br 4p": 2, "Sr 4d": 1, "the rest": 97}, "shares_of_the_highest_filled_state_percent": {"Br 4p": 98, "the rest": 1}, "shares_of_the_lowest_empty_state_percent": {"the rest": 100}}, "structure": {"cell": {"a": 8.429, "b": 11.752, "c": 8.038}, "sites": [["Cs", "4c", 0.0648, 0.25, 0.48], ["Sr", "4a", 0, 0, 0], ["Br", "4c", 0.4888, 0.25, 0.5743], ["Br", "8d", 0.1987, 0.5384, 0.6941]], "relaxed_in": "r²SCAN+rVV10", "starting_structure": "a calculated one from the Materials Project"}, "ground_state": {"method": "r²SCAN+rVV10", "program": "our DFT code", "energy_above_hull_meV_per_atom": 19, "magnetic_order": "none"}, "notes_on_the_results": {"notes": ["The highest energy at which Cs 5p holds most of the states is −6.09 eV, and the next band begins 4.05 eV above that.", "The rest of the states lies in shells that aren't named, such as most elements' outer s, or in no orbital, as between the atoms. At the conduction-band bottom it is so large that the named shells are a poor description. Most metals' empty p shells aren't projected on, so their neighbours' counts and shares take in part of that weight."]}, "run_times": {"this_property": ["Our DFT code, r²SCAN+rVV10 single point with density of states, 2 runs (20 atoms, 3×3×3 k-mesh, 245-point k-mesh for the density of states): 35 to 87 s each on 16 vCPUs.", "Of these, the runs added for the analysis of the shells (methods run: r²SCAN+rVV10) used 9.3 vCPU-minutes.", "Of these, the runs added for the analysis of the band edges (methods run: r²SCAN+rVV10) used 23 vCPU-minutes.", "A calculation may also rest on runs that weren't added for it."]}}